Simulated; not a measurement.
{"step": "C2H2* → CHC* + H*", "face": "Ir(100)", "about": "Part of a network of reactions for the thermal atomic layer deposition of Ir on itself. The slab was cut from the crystal at rev-vdW-DF2's lattice (a = 3.859 Å), and is 7.7 Å thick, with its lowest 60% of atoms held. In rev-vdW-DF2 its surface energy is 22% above that of the lowest face that was tried, (111). In rev-vdW-DF2's tests of this slab with Cl, CO and an adatom, a finer k-mesh than the energies' moved an energy of adsorption by up to 0.009 eV (0.5%), a wider cell (where the site was the same) by 0.02 eV (0.9%), and more held layers by 0.06 eV (3.3%), where the percentages are of those energies' mean size. This face is as it was cut. A real clean Ir(100) takes on a denser, nearly hexagonal top layer, which many adsorbates undo, and which wasn't calculated.", "method": "Plane-wave PAW DFT in our DFT code. rev-vdW-DF2 made the structures and vibrations, from starts that learned potentials proposed, and r²SCAN+rVV10, optB88-vdW and RPBE are single points on those structures. optB88-vdW is close kin to rev-vdW-DF2, so their agreement shows little, and RPBE has no dispersion, so it binds large fragments too weakly. A star marks what is adsorbed. Each fragment is alone in its cell on a clean face, where a film that grows is crowded and rough. Energies are electronic, with no zero-point energy unless they say so. The slab is Ir80, with its lowest 48 atoms held, in a cell of 1.19 nm² by 22.5 Å, with a dipole correction. Its k-mesh is 2×2 shifted for structures and 3×3 shifted for energies, which are extrapolated from a Gaussian smearing of 0.2 eV. Each energy had a search for lower electronic states. rev-vdW-DF2's also tested for a magnet, and the other methods have spin only where it found one. Wavenumbers are with the slab held still, so by the reduced mass the stretch of a bond to one of its atoms is too low, by up to about half where that atom is much the lighter. Reactants and products are each at their lowest found, and apart, from runs that aren't among those timed here. Free molecules and solids were relaxed in rev-vdW-DF2 too, in cells and meshes of their own, and each method has one cutoff for them and the slab. Atoms count as bonded within 1.22 times the sum of their covalent radii plus 0.1 Å, and hollows of different stacking aren't told apart.", "search": "The learned potential PET-MAD began 18 scans and 40 guesses with the bonds half made, and refined the lowest, which it also tried at 24 other places. Another learned potential climbed from 32 copies of the lowest tops. DFT tried 1 of the lowest paths, and a lower one may exist. Moves between sites and conformers are taken to be faster than the step. One calculator jumped between all these structures, which is the likely cause of any warning on its trajectory's energy.", "known_errors": ["Against 15 barriers of small molecules on Ru, Rh, Ir and NiAl, derived from measurements (three are those of functionals that match molecular beams, one of them RPBE), the mean absolute error was 0.41 eV (46% of the mean size) in rev-vdW-DF2, 0.50 (55%) in r²SCAN+rVV10, 0.35 (39%) in optB88-vdW and 0.16 (18%) in RPBE. On average rev-vdW-DF2 put the 7 from the gas 0.56 eV (77%) too low, the 5 splittings on the surface 0.29 eV (31%) too low and the 3 recombinations 0.28 eV (22%) too high. In rev-vdW-DF2, 29 differences between them of over 0.2 eV (0.87 on average) were 58% off, and 86% had the right sign. So rev-vdW-DF2 missed our pass mark (0.2 eV and 25%, with differences under 50% off and 85% right in sign). RPBE met it. Trends between faces are barely tested. No measured case had a halogen, a precursor or a large ligand, or was on Mo or a silicide.", "A random 162 steps were searched again on PET-MAD alone, about three times as hard and from another seed. In rev-vdW-DF2 its top was over 0.1 eV lower (about 14% of a typical barrier) in 24, and that much higher in 11. Only 10 of the lower ones were converged saddles that lead to the products, and those were at most 0.5 eV lower.", "As a test of the program alone, VASP made r²SCAN+rVV10 single points on the same structures for 1099 steps of smaller fragments without spin. Its barriers differed from our DFT code's by a mean 0.004 eV (0.6% of their mean size), and by at most 0.03."], "outcome": "The top is a saddle that was converged on DFT's forces, with a negative curvature along its mode. DFT relaxations from its two sides gave the structures before and after it. Those could stop at 0.05 eV/Å, so either may be a shelf and no true minimum.", "top_above_the_reactants_eV": {"rev-vdW-DF2": 0.94, "r²SCAN+rVV10": 0.92, "optB88-vdW": 1.0, "RPBE": 0.98, "range": "0.08 eV, 8% of their mean size (0.08 eV without RPBE)"}, "top_above_the_free_molecule_eV": {"rev-vdW-DF2": -2.77, "r²SCAN+rVV10": -3.11, "optB88-vdW": -2.55, "RPBE": -1.98, "range": "1.13 eV, 43% of their mean size (0.56 eV without RPBE)", "signs": "agree"}, "reaction_energy_eV": {"rev-vdW-DF2": 0.21, "r²SCAN+rVV10": 0.11, "optB88-vdW": 0.27, "RPBE": 0.26, "range": "0.16 eV, 75% of their mean size (0.16 eV without RPBE)", "signs": "agree"}, "rates": {"about": "By transition-state theory, at kT/h over the highest in free energy of the top and the two sides, with no tunnelling, diffusion or count of equivalent paths. Where two fragments meet, a constant is per site, and is to be multiplied by both coverages. The adsorbate's atoms vibrate harmonically on a rigid slab, with imaginary modes and those under 50 cm⁻¹ raised to that, which understates the entropy of what is loosely bound.", "°C": [200, 300, 400], "forward": {"rev-vdW-DF2_zero_point_change_to_the_top_eV": -0.15, "rev-vdW-DF2_prefactor_over_the_top_at_300_°C_per_s": "1.1e+13", "log10_rate_constant_per_s": {"rev-vdW-DF2": [4.5, 6.1, 7.2], "r²SCAN+rVV10": [4.7, 6.3, 7.3], "optB88-vdW": [3.9, 5.6, 6.8], "RPBE": [4.1, 5.7, 6.9], "range": [0.8, 0.7, 0.5], "range_without_RPBE": [0.8, 0.7, 0.5]}}, "backward": {"rev-vdW-DF2_zero_point_change_to_the_top_eV": -0.01, "rev-vdW-DF2_prefactor_over_the_top_at_300_°C_per_s": "6.9e+12", "log10_rate_constant_per_s": {"rev-vdW-DF2": [5.1, 6.5, 7.4], "r²SCAN+rVV10": [4.2, 5.8, 6.8], "optB88-vdW": [5.1, 6.5, 7.4], "RPBE": [5.2, 6.6, 7.5], "range": [1.0, 0.8, 0.7], "range_without_RPBE": [0.9, 0.7, 0.6]}}, "from_the_gas": {"about": "Of an ideal gas that is trapped at every collision, and then either leaves or takes this step, on 15 sites a nm².", "collisions_per_site_and_s_at_10_Pa": [16000.0, 14000.0, 13000.0], "log10_chance_per_collision": {"rev-vdW-DF2": [0.0, 0.0, 0.0], "r²SCAN+rVV10": [0.0, 0.0, 0.0], "optB88-vdW": [0.0, 0.0, 0.0], "RPBE": [0.0, 0.0, 0.0], "range": [0.0, 0.0, 0.0], "range_without_RPBE": [0.0, 0.0, 0.0]}}}, "in_rev-vdW-DF2": {"apart": {"C2H2*": "C to 2 Ir (×2)", "CHC*": "C to 2 Ir (×2)", "H*": "H to 2 Ir"}, "along_the_path": {"before": {"eV_against_the_top_on_the_structures_mesh": -0.9, "parting_C3–H4_Å": 1.1, "bonded": "C to 2 Ir (×2)"}, "top": {"eV_against_the_top_on_the_structures_mesh": 0.0, "parting_C3–H4_Å": 1.47, "bonded": "C to 2 Ir (×2); H to 1 Ir"}, "after": {"eV_against_the_top_on_the_structures_mesh": -0.72, "parting_C3–H4_Å": 2.95, "bonded": "C to 2 Ir (×2); H to 2 Ir"}}, "at_the_top": {"bonds_to_the_slab_Å": {"C1–Ir(s)": [2.09, 2.11], "C3–Ir(s)": [1.98, 2.04], "H4–Ir(s)": [1.7]}, "own_bonds_Å": {"C1–H2": 1.09, "C1–C3": 1.42}, "bader_charge_e": -0.38, "bader_charges_e": {"C1": -0.24, "H2": 0.11, "C3": -0.28, "H4": 0.03}, "work_function_eV": {"clean": 5.81, "with_it": 5.47}, "d_band_centre_of_the_bonded_atoms_when_clean_eV": -2.02, "largest_move_of_a_slab_atom_Å": 0.2, "wavenumbers_cm-1": "826i 258 369 409 494 527 643 696 983 1162 1790 3062", "structure_Å": "C1 0.00 0.00 1.57; H2 -0.03 0.44 2.57; C3 -0.01 -1.38 1.24; H4 -1.12 -2.15 1.82; Ir(s) -1.39 0.51 0.07; Ir(s) 1.35 0.53 0.07; Ir(s) -1.48 -2.32 0.16; Ir(s) 1.35 -2.25 0.10"}}, "notes": ["No barrier was sought between the gas and its adsorbed state."], "run_times": ["a search for a fragment's poses with the learned potential PET-MAD (84 atoms): 252 s on 16 vCPUs (Intel Xeon).", "a search for a step's saddles with the learned potential PET-MAD (84 atoms): 866 s on 16 vCPUs (AMD EPYC).", "rev-vdW-DF2 search for a saddle and its ends in our DFT code, with the learned potential PET-MAD choosing the steps (84 atoms): 853 s on 16 vCPUs (AMD EPYC).", "rev-vdW-DF2 relaxation of a slab in our DFT code (80 atoms): 58 s on 16 vCPUs (Intel Xeon).", "rev-vdW-DF2 single point on a slab in our DFT code, with a search for lower electronic states, 3 runs (80 to 84 atoms): 42 to 546 s each on 16 vCPUs (AMD EPYC, Intel Xeon).", "r²SCAN+rVV10 single point on a slab in our DFT code, with a search for lower electronic states, 2 runs (80 to 84 atoms): 184 to 660 s each on 16 vCPUs (AMD EPYC, Intel Xeon).", "optB88-vdW single point on a slab in our DFT code, with a search for lower electronic states, 2 runs (80 to 84 atoms): 99 to 143 s each on 16 vCPUs (Intel Xeon).", "RPBE single point on a slab in our DFT code, with a search for lower electronic states, 2 runs (80 to 84 atoms): 53 to 84 s each on 16 vCPUs (AMD EPYC, Intel Xeon).", "searches for saddles and their ends with a learned potential, and not DFT (84 atoms): 19 s on one shared H100.", "rev-vdW-DF2 force constants of an adsorbate by finite differences in our DFT code (84 atoms): 1,272 s on 16 vCPUs (Intel Xeon)."]}